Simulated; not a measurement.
{"formula": "NaLi6IrO6", "space_group": "C2/m", "property": "refractive index and optical absorption", "method": {"name": "r²SCAN by independent particles, moved to HSE06's gap, without excitons, local fields, phonons or spin–orbit coupling", "program": "dft", "known_error": "We have no test on magnets, and in our tests on 54 other crystals with direct gaps over 1.2 eV, it missed the refractive index measured below the gap by 3% on average."}, "notes": ["Spin–orbit coupling, which is left out, may change the gap and this spectrum.", "The onsets share the error of HSE06's gap. In our one test on a magnet of a 4d or 5d metal HSE06's gap was about 2 eV wider than the measured one, and in 44 magnetic insulators of 3d metals it missed by 0.7 eV on average.", "The remaining notes are on the crystal's structure and ground state.", "The magnetic orders were compared without spin–orbit coupling, which is strong on Ir, and can change which is lowest.", "r²SCAN can choose the wrong magnetic order, or give one to a crystal that really has none."], "caution": "Some of these results are doubtful; see the notes after them.", "structure": {"cell": {"a": 5.828, "b": 8.748, "c": 5.15, "beta": 100.94}, "sites": [["Na", "2a", 0, 0, 0], ["Li", "4h", 0, 0.1672, 0.5], ["Li", "8j", 0.1639, 0.3299, 0.1436], ["Ir", "2d", 0, 0.5, 0.5], ["O", "4i", 0.2215, 0, 0.6544], ["O", "8j", 0.136, 0.3347, 0.7601]], "relaxed_in": "r²SCAN", "starting_structure": "a calculated one, made by putting other elements into a structure from the Materials Project or the Crystallography Open Database and relaxing it with the learned potential PET-OMat"}, "values": {"refractive_index_at_long_wavelengths": 2.14, "electronic_permittivity": 4.59, "refractive_index_at_589_nm": 1.37, "refractive_index_at_589_nm_by_polarisation": {"at 6° from c": 0.08, "at 40° from b": 1.33, "at 40° from a": 2.7}, "birefringence_at_long_wavelengths": 0.202, "birefringence_at_589_nm": 2.62, "abbe_number": null, "onset_of_direct_absorption_at_1_per_μm_eV": 1.74, "onset_above_band_gap_eV": 0.01, "onset_of_direct_absorption_at_10_per_μm_eV": 1.79, "direct_absorption_at_589_nm_per_μm": 6.3, "efficiency_of_an_ideal_solar_cell_0.5_μm_thick_by_direct_absorption_percent": 24.2}, "ground_state": {"method": "r²SCAN", "program": "dft", "energy_above_hull_meV_per_atom": 34, "magnetic_order": "antiferromagnetic"}, "notes_on_the_results": {"notes": ["Every transition is moved up by 1.29 eV, which makes the least direct gap 1.74 eV, as in HSE06. That is also its band gap, to within 0.02 eV.", "The transition across r²SCAN's least direct gap is forbidden or nearly so: its Kane energy 2|p|²/m is under 0.01 eV. No transition at that point up to 3.0 eV higher has a mean Kane energy of 1 eV. But absorption is strong just above that gap, so the transition across the least direct gap doesn't describe the edge.", "Some polarisation reaches 1 per μm at 1.74 eV, and at 2.24 eV all of them do, a spread of 0.50 eV. The first polarisation lies at 37° from b and the last at 41° from c, 51° apart.", "Up to 9 eV, the mean ε₂, smoothed by 0.1 eV, has 5 peaks, of which the lowest in energy and the most prominent are 5.2 at 1.9 eV, 1.5 at 2.7 eV, 3.7 at 4.0 eV and 4.6 at 7.2 eV.", "Light of 589 nm lies above the direct gap, so the index there is the real part of a complex one, which we haven't tested and which can change fast with the wavelength. The mean index doesn't rise from 656 nm to 486, where it is 3.13 and 2.03, so it has no Abbe number.", "The mean indices, the absorption, its onsets and the efficiency are from n and k averaged over the three principal polarisations, whose permittivities are the eigenvalues of the complex tensor. The electronic permittivity is the mean of those eigenvalues in the static limit, and so needn't be the mean index squared. At 589 nm the three polarisations have indices of 0.08, 1.33 and 2.70, and coefficients 4πk/λ of 15, 1.8 and 2.5 per μm. The onsets that are given for single polarisations are for linear ones, which needn't be these. Where the polarisations differ much, a real film or powder can be far from their mean, depending on its grains' size and orientation. For the first polarisation, ε₁ is negative, and a flat face would reflect 80% of the light, so the coefficient says how fast light dies away inside the crystal, and not how much of a beam is absorbed. Strong transitions at lower photon energies push at least one polarisation's ε₁ near or below zero there. Local fields and those transitions' lifetimes would move and weaken that resonance, so the values at this wavelength are only rough.", "Sunlight (AM1.5G) offers 21.7 mA/cm² above the band gap of 1.73 eV, of which a film 500 nm thick on a mirror, with no reflection at its front, absorbs 18.5. With only the radiative loss of a perfect absorber with that gap, a film's efficiency would be 24.2%. That is as uncertain as the absorption near the edge.", "The shift exceeds the gap that it corrects, so the strength of the absorption near the edge is uncertain. Where that absorption is strong, the index is uncertain too, even at long wavelengths. In a magnet one shift for all transitions is crude, and those within an ion's own shell, which colour many such crystals, are missing. If p, d or f levels of Ir form a band edge, spin–orbit coupling mixes them, which can brighten a weak or forbidden transition, though not one that parity forbids, and can shrink the spread between polarisations.", "HSE06 can hold up moments and open a false gap in a compound of a 4d or 5d metal that is really a metal, as many ruthenates and molybdates are.", "The remaining notes are on the crystal's structure and ground state.", "The crystal's relaxation began in space group R-3m with 14 atoms in the primitive cell, and didn't keep that symmetry.", "Without a U, the gap in r²SCAN of a compound with moments on an open d shell can be several times too narrow.", "By the formula's charges, its Ir has four 5d electrons, and in an octahedron spin–orbit coupling usually leaves such an ion with no moment (J = 0). So the real crystal may well have no moments on Ir, and no order of them. In our tests K₂OsBr₆ and Ba₂YIrO₆ kept their moments even with the coupling, though both are really non-magnetic (Warzanowski et al., doi:10.1103/PhysRevB.108.125120, 2023; and Hammerath et al., arXiv:1707.06027, 2017)."]}, "run_times": {"this_property": ["HSE06 single point with band energies (28 atoms, 32 k-points, bands at 8 k-points, spin-polarised): 3.4 min on 16 vCPUs (Intel Xeon).", "r²SCAN single point with independent-particle optics (28 atoms, 160 k-points, 156 bands, k·p interpolation between the k-points, spin-polarised): 2.0 min on 16 vCPUs (Intel Xeon).", "r²SCAN single point with independent-particle optics (28 atoms, 160 k-points, 1 k-point for the optics, 42 empty bands, spin-polarised): 2.8 min on 16 vCPUs (Intel Xeon).", "Together these used 2.2 vCPU-hours."]}}